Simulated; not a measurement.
{"formula": "Pb6SeS5", "space_group": "C2/m", "property": "phonon spectrum", "method": {"name": "harmonic phonons by finite displacements in r²SCAN+rVV10", "program": "The DFT code for the forces and phonopy 4.13 for the interpolation, with our own scripts for the force constants and sums", "known_error": "In our tests of r²SCAN on insulators without moments, the highest optical frequency at Γ, without any longitudinal shift, was typically 1.3% from the measured one (91 crystals) and the entropy at 298 K 1.2% (62), with nine in ten within about 6 and 4%, but one soft polar mode was 30% too low."}, "notes": ["The force constants are from frozen waves at 6 distinct wavevectors, on a superlattice that is at least 14 Å across. One further wave was calculated apart, and the interpolation doesn't use it.", "The LO–TO splitting is from Born charges and ε∞ found by perturbation theory with r²SCAN.", "The optical frequencies at Γ are without the shift of the longitudinal modes.", "The sums over the modes are given whether or not the crystal survives to each temperature, and leave out anharmonicity and thermal expansion.", "An instability between the calculated wavevectors could be missed, as could a weak one to a uniform strain.", "The Debye temperature is that of a Debye spectrum with the same mean frequency, and can lie far from the usual one, which rests on the sound waves.", "Wavevectors q are in the reciprocal axes of the conventional cell. After ≡ comes the shortest equivalent one.", "The vibrations are calculated without spin–orbit coupling, which can shift them with such heavy atoms.", "The remaining notes are on the crystal's structure and ground state.", "The ground state's two gaps alone don't show whether spin–orbit coupling has inverted the bands.", "Without spin–orbit coupling, the gap in r²SCAN+rVV10 of a compound of Pb, Bi or Po can be far wider than the real one, as it is in PbTe and Bi₂Te₃.", "With spin–orbit coupling a gap in r²SCAN+rVV10 is usually too narrow, unless the bands are inverted, so it needn't be nearer the real one than the gap without."], "caution": "Some of these results are doubtful; see the notes after them.", "structure": {"cell": {"a": 7.317, "b": 12.682, "c": 7.319, "beta": 109.51}, "sites": [["Pb", "4i", 0.2546, 0, 0.7455], ["Pb", "8j", 0.2459, 0.3303, 0.7476], ["Se", "2a", 0, 0, 0], ["S", "2d", 0, 0.5, 0.5], ["S", "4g", 0, 0.3321, 0], ["S", "4h", 0, 0.1639, 0.5]], "relaxed_in": "r²SCAN+rVV10", "starting_structure": "a calculated one from the Alexandria database"}, "values": {"has_imaginary_modes": false, "highest_frequency_cm-1": 237, "optical_frequencies_at_gamma_cm-1": [42, 44, 45, 48, 48, 48, 51, 52, 54, 56, 57, 61, 64, 81, 83, 84, 85, 96, 99, 107, 118, 125, 136, 148, 161, 175, 178, 184, 197, 200, 208, 208, 226], "highest_longitudinal_frequency_at_gamma_cm-1": 231, "frequencies_at_zone_boundary_cm-1": {"q = (1, 0, 0) ≡ (0, 1, 0)": [32, 35, 37, 40, 41, 41, 48, 48, 50, 51, 52, 54, 55, 76, 80, 80, 83, 84, 87, 90, 92, 95, 107, 118, 125, 136, 148, 162, 178, 184, 185, 200, 207, 214, 226, 234], "q = (1/2, 1/2, 0)": [34, 36, 39, 40, 45, 47, 48, 49, 49, 51, 51, 56, 75, 79, 81, 82, 83, 85, 99, 105, 109, 118, 124, 141, 147, 153, 156, 161, 163, 176, 187, 196, 201, 209, 213, 230], "q = (0, 0, 1/2)": [36, 37, 37, 37, 47, 48, 50, 51, 52, 53, 54, 54, 71, 74, 81, 83, 84, 84, 104, 105, 106, 115, 122, 142, 151, 156, 157, 161, 165, 174, 193, 194, 207, 208, 221, 237], "q = (1/2, 1/2, 1/2)": [37, 38, 38, 40, 41, 42, 44, 46, 47, 48, 52, 54, 54, 75, 80, 81, 83, 86, 86, 94, 94, 94, 108, 115, 133, 137, 157, 163, 174, 180, 185, 198, 210, 210, 221, 226], "q = (1, 0, 1/2) ≡ (0, 1, 1/2)": [39, 41, 41, 42, 42, 44, 45, 45, 46, 48, 50, 54, 78, 81, 81, 82, 83, 84, 103, 103, 105, 116, 125, 141, 150, 152, 158, 165, 166, 175, 188, 197, 199, 202, 215, 216]}, "dispersion_cm-1": {"(ζ, 0, 0)": {"ζ = 0": [0, 0, 0, 42, 45, 47, 48, 48, 51, 52, 52, 54, 56, 57, 63, 81, 83, 84, 85, 96, 99, 107, 118, 122, 136, 148, 156, 175, 178, 180, 197, 199, 208, 208, 220, 227], "ζ = 1/2*": [30, 35, 38, 38, 42, 43, 44, 48, 48, 52, 54, 55, 72, 81, 83, 83, 86, 87, 107, 110, 117, 123, 124, 132, 142, 148, 156, 158, 164, 173, 181, 201, 205, 208, 212, 230], "ζ = 1": [32, 35, 37, 40, 41, 41, 48, 48, 50, 51, 52, 54, 55, 76, 80, 80, 83, 84, 87, 90, 92, 95, 107, 118, 125, 136, 148, 162, 178, 184, 185, 200, 207, 214, 226, 234]}, "(0, ζ, 0)": {"ζ = 0": [0, 0, 0, 42, 44, 48, 48, 48, 48, 51, 52, 54, 56, 61, 64, 80, 83, 84, 85, 96, 99, 107, 116, 125, 136, 148, 161, 170, 175, 184, 197, 200, 208, 208, 221, 226], "ζ = 1/2*": [18, 20, 38, 39, 45, 47, 48, 48, 51, 51, 51, 54, 56, 57, 72, 73, 92, 95, 96, 100, 101, 101, 103, 118, 121, 128, 161, 170, 177, 179, 191, 196, 211, 217, 218, 232], "ζ = 1": [32, 35, 37, 40, 41, 41, 48, 48, 50, 51, 52, 54, 55, 76, 80, 80, 83, 84, 87, 90, 92, 95, 107, 118, 125, 136, 148, 162, 178, 184, 185, 200, 207, 214, 226, 234]}, "(0, 0, ζ)": {"ζ = 0": [0, 0, 0, 44, 45, 48, 48, 48, 51, 51, 52, 54, 56, 57, 63, 81, 83, 84, 85, 96, 99, 107, 118, 121, 136, 148, 160, 175, 178, 181, 197, 197, 208, 208, 216, 231], "ζ = 1/4*": [18, 22, 38, 44, 45, 45, 48, 50, 51, 53, 54, 55, 56, 80, 82, 83, 84, 95, 96, 98, 107, 110, 117, 123, 133, 142, 159, 160, 180, 181, 197, 201, 205, 206, 220, 234], "ζ = 1/2": [36, 37, 37, 37, 47, 48, 50, 51, 52, 53, 54, 54, 71, 74, 81, 83, 84, 84, 104, 105, 106, 115, 122, 142, 151, 156, 157, 161, 165, 174, 193, 194, 207, 208, 221, 237]}}, "density_of_states": {"bin_width_cm-1": 20, "percent_of_modes": [1, 8, 26, 7, 11, 10, 7, 6, 8, 5, 6, 5]}, "mean_frequency_cm-1": 107, "mean_frequency_by_element_cm-1": {"Pb": 59, "Se": 113, "S": 163}, "debye_temperature_of_the_mean_frequency_K": 205, "widest_gap_cm-1": 0, "zero_point_energy_meV_per_atom": 19.9, "vibrational_free_energy_meV_per_atom": {"50 K": 18, "100 K": 9, "200 K": -22, "298 K": -64, "600 K": -240, "1000 K": -532}, "vibrational_entropy_J_per_K_mol_atoms": {"50 K": 10.1, "100 K": 21.7, "200 K": 37.0, "298 K": 46.5, "600 K": 63.7, "1000 K": 76.4}, "isochoric_heat_capacity_J_per_K_mol_atoms": {"50 K": 13.3, "100 K": 20.0, "200 K": 23.4, "298 K": 24.2, "600 K": 24.8, "1000 K": 24.9}, "isochoric_specific_heat_at_298_K_J_per_g_K": 0.196, "mean_on_site_force_constant_N_per_m": {"Pb": 51, "Se": 66, "S": 54}, "rms_displacement_along_one_axis_at_298_K_Å": null, "rms_displacement_along_one_axis_at_0_K_Å": null, "rms_displacement_by_axis_at_298_K_Å": null}, "ground_state": {"method": "r²SCAN+rVV10", "program": "dft", "energy_above_hull_meV_per_atom": 3, "magnetic_order": "none"}, "notes_on_the_results": {"notes": ["No mode is imaginary at the wavevectors that were calculated. Between them the interpolation dips to 22i cm⁻¹ in a few modes, which is probably its own error. Calculated directly at q = (1/5, 1/5, 1/5), where it gave 21i, the lowest mode is 23 cm⁻¹. At its other dips, calculated directly, the lowest mode is 32 cm⁻¹ at q = (1/4, 3/4, 1/4). The interpolation dips at q = (0, 1/4, 1/8) too, where there is no direct result.", "The zone's boundary is listed only where a wave doubles the cell. The softest mode there has 98% of its kinetic energy on Pb. Pb moves furthest.", "The spectrum has no gap wider than 6 cm⁻¹.", "The displacements are unsettled and may be far off, and the sums at 50 to 200 K are less sure than the rest, since they rest on the longest waves, which the interpolation makes too soft.", "The dispersion's lines are in the reciprocal axes of the conventional cell, and run from Γ up to the wave that doubles the primitive cell. A point with * is interpolated, which is least sure for the lowest branches, and can make a real mode imaginary. At ζ = 0 the longitudinal modes have their shift for that direction. Here the interpolation may well make the lowest modes too soft."]}, "run_times": {"this_property": ["r²SCAN+rVV10 single point, 137 runs: from 15 s (12 atoms, 192 k-points) to 4.0 min (48 atoms, 60 k-points) on 16 vCPUs (Intel Xeon), summing to 3.5 h.", "r²SCAN DFPT permittivity and Born charges with their ground state (12 atoms, 5×5×5 k-mesh, further k-points of its own for the field's response): 8.7 min on 16 vCPUs (Intel Xeon).", "phonopy, phonon spectrum and thermal properties from given force constants (12 atoms): 11 s on 4 vCPUs (Intel Xeon).", "phonopy, phonon density of states from given force constants (12 atoms): 6 s on 4 vCPUs (Intel Xeon).", "phonopy, phonon dispersion from given force constants (12 atoms): 1 s on 4 vCPUs (Intel Xeon).", "Together these used 58 vCPU-hours."]}}